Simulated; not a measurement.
{"formula": "Ga2SnTe", "space_group": "I-42d", "property": "surface energy and band edges", "of": {"face": "(0 0 1)", "terminations": ["SnTe, with 2 Ga at 1.55 Å beneath it as cut", "2 Ga, with SnTe at 1.55 Å beneath it as cut"]}, "method": {"name": "r²SCAN+rVV10 on a slab", "program": "dft"}, "notes": ["The cut breaks 5.3 Ga–Sn (2.61 Å) and 5.3 Ga–Te (2.74 Å) bonds per nm², for the two new faces together.", "The slab's two sides differ, so its energy and stress are their means, and any pair of numbers is in the order of the terminations.", "The slab is bare and stoichiometric. A learned potential (PET-OMat) chose its cut.", "The values leave out spin–orbit coupling.", "The remaining notes are on the crystal's structure and ground state.", "The ground state's two gaps alone don't show whether spin–orbit coupling has inverted the bands.", "With spin–orbit coupling a gap in r²SCAN+rVV10 is usually too narrow, unless the bands are inverted, so it needn't be nearer the real one than the gap without."], "caution": "Some of these results are doubtful; see the notes after them.", "structure": {"cell": {"a": 6.16, "c": 12.425}, "sites": [["Ga", "8d", 0.2319, 0.25, 0.125], ["Sn", "4a", 0, 0, 0], ["Te", "4b", 0, 0, 0.5]], "relaxed_in": "r²SCAN+rVV10", "starting_structure": "a calculated one from the Alexandria database", "slab": {"atoms": 64, "thickness_A": 24.8, "surface_cell": {"a": 8.71, "b": 8.71, "gamma": 90.0}}}, "values": {"mean_surface_energy_J_per_m2": null, "ionisation_energy_eV": null, "electron_affinity_eV": null}, "ground_state": {"method": "r²SCAN+rVV10", "program": "dft", "energy_above_hull_meV_per_atom": 41, "magnetic_order": "none"}, "notes_on_the_results": {"notes": ["Those differ slightly, which adds to the error of any difference between the runs, and can by itself fail a check.", "As cut, the slab has an electric field inside, from a polar cut or from charge that passes between its sides, and it wasn't relaxed. Another termination of this face needn't have one. Such a field tilts a slab's levels, and makes its energy depend on its thickness. So its figures are unreliable, and none is given as a value.", "The remaining notes are on the crystal's structure and ground state.", "In r²SCAN+rVV10, a gap as narrow as this crystal's is often half the real one, or less."], "on_the_method": {"known_error": "None applies, since it gives no value."}}, "run_times": {"this_property": ["The learned potential PET-OMat, first guess at the structure, which DFT may not use (8 atoms): 7 s on 4 vCPUs (Intel Xeon).", "The learned potential PET-OMat, screening and relaxations of candidate slabs, 3 runs (at most 128 atoms): from 47 s (1 face) to 5.2 min (13 faces) on 16 vCPUs (AMD EPYC), summing to 7.2 min.", "r²SCAN+rVV10 relaxation in a fixed cell, 2 runs (24 atoms, cell with vacuum): 2.2 min (9 k-points, 5 steps) and 3.2 min (16 k-points, 7 steps) on 4 vCPUs (Intel Xeon).", "r²SCAN+rVV10 relaxation in a fixed cell, 2 runs (cell with vacuum): 5 s (40 atoms, 9 k-points, 6 steps) and 6 s (48 atoms, 6 k-points, 7 steps) on one H100 GPU.", "r²SCAN+rVV10 relaxation in a fixed cell (48 atoms, 15 k-points, cell with vacuum, 5 steps): 71 s on 16 vCPUs (AMD EPYC 9R45).", "r²SCAN+rVV10 single point, 7 runs: from 10 s (8 atoms, 128 k-points) to 2.6 min (16 atoms, 525 k-points) on 4 vCPUs, summing to 7.6 min.", "r²SCAN+rVV10 single point (48 atoms, 35 k-points, cell with vacuum): 2.4 min on 16 vCPUs (AMD EPYC).", "r²SCAN+rVV10 single point with band energies, 3 runs (cell with vacuum): from 66 s (32 atoms, 25 k-points, bands at 16 k-points) to 3.2 min (64 atoms, 15 k-points, bands at 14 k-points) on 16 vCPUs (Intel Xeon), summing to 6.1 min.", "HSE06 single point with band energies (8 atoms, 75 k-points, bands at 2 k-points): 25 s on 16 vCPUs (AMD EPYC).", "r²SCAN+rVV10 single point with band energies (8 atoms, 75 k-points, bands at 1 k-point): 9 s on 4 vCPUs (Intel Xeon Platinum 8488C).", "HSE06 single point (24 atoms, 9 k-points, cell with vacuum): 5.3 min on 16 vCPUs (AMD EPYC).", "r²SCAN+rVV10 relaxation in a fixed cell, 7 runs (cell with vacuum): from 59 s (24 atoms, 30 k-points, 4 steps) to 2.5 min (80 atoms, 15 k-points, 6 steps) on 16 vCPUs, summing to 13 min.", "r²SCAN+rVV10 single point, 16 runs: from 17 s (24 atoms, 12 k-points, cell with vacuum) to 8.2 min (80 atoms, 35 k-points, cell with vacuum) on 16 vCPUs (Intel Xeon), summing to 35 min.", "r²SCAN+rVV10 single point, 3 runs: from 49 s (8 atoms, 140 k-points) to 73 s (16 atoms, 105 k-points) on 4 vCPUs (Intel Xeon), summing to 2.9 min.", "HSE06 single point, 4 runs (cell with vacuum): from 64 s (24 atoms, 9 k-points) to 14 min (48 atoms, 6 k-points) on 16 vCPUs (Intel Xeon), summing to 28 min.", "Together these used 27 vCPU-hours and 12 s of an H100.", "These runs were for 6 cuts of its faces together."]}}